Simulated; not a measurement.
{"material": "amorphous SiO₂/largely crystalline HfO₂ with an oxide layer of 50% In and 50% Sr", "family": "dipole layers between amorphous silica and largely crystalline hafnia", "design": {"dopant": "Sr", "codopant": "In", "share": 50}, "added_cations_1e14_per_cm2": {"In": 3.63, "Sr": 3.63}, "method": "Learned potentials made this structure. NEP89 quenched the two films, and PET-MAD relaxed them, and then, with every mass set to 25 u, melted the middle of the stack at 5000 K, held it at 3200 K for 4.5 ps, cooled it to 1400 K in 9 ps and then to 100 K, and relaxed it. r²SCAN at 500 eV (PAW, Γ point, dipole correction) then relaxed it for up to 12 steps, towards 0.12 eV/Å. Atoms tagged 0 stayed where the potentials put them, and those tagged 2 moved as one body. The undoped stacks' and crystalline oxides' values were calculated beforehand in the DFT code, with the same PAW files. A threshold shift is the vacuum step of a blank, which is the same stack with a layer of HfO₂, less this stack's.", "check_against_measurements": "This method missed its check: for six elements, differences between mean shifts were 0.32 V off, where 0.25 was allowed and predicting no change gives 0.44. That supports a large change's direction, and not its size. The other quantities are unchecked. No measured shift was compared for In. Measured with Sr alone, in other stacks: the most negative of five caps of unknown dose (Kirsch et al., Applied Physics Letters, 2008), whose shifts were 0.25 to 0.6 V in size (Sivasubramani et al., VLSI Symposium 2007).", "limits": "There is no silicon channel, gate metal or fixed charge, and the layer was put at the interface by hand. The potentials have no explicit long-range electrostatics. PET-MAD's energies favour large dipoles more than r²SCAN's do, so it probably exaggerates differences between layers. The slab's free faces can set its gap. The melt's height is fixed by an assumed volume for each oxide, which the added thickness mostly repeats.", "note": "This is one small glass. Its step scatters from glass to glass by 0.6 to 1.2 V, depending on the layer, so only the mean of many is a prediction. A state's shares are as the DFT code divides it among the atoms, and another division would give other shares.", "zero_of_the_shifts": "The blank only adds HfO₂ to HfO₂, which should shift nothing, yet its vacuum step lies 0.26 ± 0.05 V from that of the stack with no layer, for an unknown cause. So the zero of these shifts is unsure by about that much, and those from the blank were mostly more negative than the measured ones.", "threshold_shift_of_all_cells_V": {"mean": -0.814, "standard_error": 0.07, "cells": 127, "mean_from_the_stack_with_no_layer": -0.549}, "r2SCAN": {"vacuum_step_hafnia_less_silica_eV": -1.667, "slab_gap_eV": 2.399, "highest_filled_state_shares": {"O": 0.95, "Si": 0.03, "Hf": 0.0, "In": 0.0, "Sr": 0.02}, "lowest_empty_state_shares": {"O": 0.56, "Si": 0.05, "Hf": 0.03, "In": 0.32, "Sr": 0.03}, "threshold_shift_V": -0.337, "largest_force_left_eV_per_angstrom": 1.479, "dopants": {"In": {"effective_coordination_number": 4.84, "oxygen_bond_angstrom": 2.15, "share_of_its_oxygens_on_Si": 0.56, "share_of_its_oxygens_on_Hf": 0.38}, "Sr": {"effective_coordination_number": 5.46, "oxygen_bond_angstrom": 2.529, "share_of_its_oxygens_on_Si": 0.76, "share_of_its_oxygens_on_Hf": 0.33}}, "Si_O_Si_bridges": 41, "oxygens_on_one_Si": 14, "O_O_bonds": 0}, "structure_from_the_learned_potentials": {"cell_angstrom": [10.5, 10.5, 30.0], "elements": "O O Si O Si Si Si O O O O Si O O O O O O O Si O Si O Si O Si Si O O Si O Si O O O O O Si O O Si O Si Si O O Si O O O O Si Si O O O Si O Si O O O O O O O O Si O Si Si O Hf O O Hf O Hf O O Hf O Hf O O O O O Hf Hf O O Hf O O O O Hf O O Hf O O O O O O O Hf Hf O O O O Hf O Hf O Hf Hf O O Hf Hf Hf O O Hf O O Hf O Hf O O O O Hf O Hf O O O O O In In In O Sr O Sr Sr O In O O Sr O O O O", "tags": "011100011011011010010101011011011011110001000101111110110001100010011101221111111222212112211211212112111122122121222221122211212222211122112121111111111111111111", "positions_angstrom": [[1.367, 3.552, 9.392], [9.626, 3.267, 12.188], [6.989, 4.646, 9.883], [4.061, 3.433, 12.323], [2.68, 0.043, 7.597], [1.785, 3.06, 7.896], [7.221, 2.867, 6.281], [6.194, 7.531, 12.65], [8.909, 8.864, 11.216], [1.906, 1.447, 7.829], [10.31, 7.855, 14.911], [4.569, 7.565, 12.402], [5.672, 4.278, 8.984], [1.277, 0.828, 17.178], [4.09, 6.016, 12.236], [3.459, 10.0, 8.943], [1.395, 3.358, 16.351], [0.466, 3.497, 6.971], [2.461, 7.602, 8.923], [1.519, 4.882, 15.865], [6.526, 1.433, 5.88], [9.529, 6.48, 15.294], [8.234, 2.994, 7.633], [7.992, 10.105, 10.758], [9.153, 5.465, 6.903], [5.049, 4.719, 12.5], [8.535, 2.506, 11.324], [6.089, 9.77, 7.114], [8.827, 0.999, 10.785], [6.923, 7.48, 14.124], [8.081, 5.749, 9.222], [10.494, 8.489, 11.112], [2.76, 1.135, 11.99], [5.876, 3.805, 6.494], [3.82, 8.31, 13.605], [0.383, 6.977, 11.201], [6.297, 4.891, 11.431], [3.632, 2.008, 13.039], [10.291, 7.312, 8.216], [7.688, 7.738, 7.691], [4.943, 3.433, 7.805], [1.809, 9.542, 14.796], [8.811, 6.591, 8.024], [9.366, 3.856, 6.751], [3.839, 0.305, 6.449], [3.949, 8.41, 11.107], [5.399, 0.698, 6.846], [5.006, 1.113, 13.241], [7.943, 3.387, 10.136], [5.496, 4.693, 14.128], [8.839, 6.318, 16.712], [8.248, 10.275, 15.104], [4.601, 4.582, 15.618], [5.242, 8.067, 8.904], [6.841, 10.286, 11.921], [1.535, 5.964, 17.041], [3.756, 8.474, 9.475], [8.5, 3.417, 5.361], [6.584, 8.789, 8.281], [2.919, 2.016, 14.453], [7.278, 0.904, 14.413], [1.533, 9.385, 7.301], [3.312, 3.668, 7.594], [7.314, 9.8, 9.33], [7.204, 2.362, 12.367], [0.505, 9.265, 9.693], [5.182, 1.82, 8.036], [0.34, 9.237, 14.259], [4.884, 3.047, 16.115], [6.556, 0.994, 12.938], [1.046, 8.33, 8.479], [0.599, 9.225, 12.568], [8.415, 9.68, 23.104], [4.917, 0.616, 24.631], [5.831, 7.341, 15.262], [1.388, 0.211, 19.153], [10.108, 9.409, 19.031], [4.932, 5.426, 19.108], [8.402, 9.407, 20.996], [4.885, 9.42, 20.92], [10.152, 2.824, 20.5], [10.162, 5.548, 22.823], [1.41, 4.429, 23.108], [3.165, 0.292, 22.82], [3.163, 5.54, 22.813], [0.13, 5.251, 14.937], [10.165, 0.297, 22.812], [6.701, 4.139, 18.948], [1.506, 5.547, 19.142], [6.665, 7.016, 24.205], [1.413, 0.614, 24.633], [1.511, 6.904, 20.681], [4.856, 0.22, 19.185], [1.41, 3.056, 24.582], [10.139, 4.02, 18.794], [8.369, 1.64, 20.806], [4.91, 3.058, 24.586], [8.463, 5.456, 19.228], [3.162, 3.014, 22.626], [6.73, 6.635, 18.885], [6.65, 2.82, 20.481], [8.412, 5.868, 24.639], [3.193, 1.5, 18.847], [1.365, 4.189, 20.885], [1.429, 9.416, 20.924], [4.894, 0.476, 17.055], [10.163, 8.271, 22.625], [6.664, 8.269, 22.622], [6.64, 7.973, 20.543], [10.164, 7.018, 24.21], [4.914, 5.866, 24.627], [4.934, 6.859, 20.658], [10.165, 3.021, 22.625], [8.469, 4.208, 20.901], [3.165, 7.013, 24.201], [3.164, 8.265, 22.617], [10.165, 1.764, 24.206], [6.666, 0.297, 22.814], [6.665, 1.762, 24.21], [3.158, 2.837, 20.454], [4.927, 1.656, 20.644], [8.415, 0.614, 24.632], [1.414, 9.679, 23.104], [3.164, 1.763, 24.21], [10.217, 8.008, 20.509], [4.93, 4.178, 20.9], [8.413, 8.31, 24.578], [3.202, 8.073, 20.455], [4.913, 8.308, 24.575], [8.416, 3.056, 24.58], [4.913, 4.425, 23.107], [6.665, 5.544, 22.816], [8.414, 4.431, 23.11], [4.875, 5.519, 16.905], [6.741, 1.413, 18.858], [8.402, 6.888, 20.727], [1.416, 8.308, 24.576], [4.915, 9.679, 23.104], [3.18, 4.212, 18.979], [8.388, 0.143, 19.409], [1.416, 5.867, 24.634], [1.386, 1.661, 20.598], [6.659, 3.018, 22.629], [10.188, 6.554, 19.063], [3.026, 4.994, 15.128], [2.701, 9.861, 12.899], [3.1, 1.674, 16.511], [6.574, 1.78, 16.769], [8.376, 2.766, 16.286], [8.261, 3.845, 14.145], [9.77, 10.429, 14.577], [7.193, 8.067, 17.072], [3.412, 7.638, 16.212], [6.66, 9.381, 19.046], [10.231, 2.399, 17.123], [8.228, 6.39, 14.176], [7.727, 8.861, 14.519], [1.018, 4.674, 11.266], [3.257, 6.757, 18.831], [3.137, 9.458, 18.909], [9.969, 1.402, 18.94], [8.03, 10.427, 16.689]]}, "structure_after_r2SCAN": {"cell_angstrom": [10.5, 10.5, 30.0], "elements": "O O Si O Si Si Si O O O O Si O O O O O O O Si O Si O Si O Si Si O O Si O Si O O O O O Si O O Si O Si Si O O Si O O O O Si Si O O O Si O Si O O O O O O O O Si O Si Si O Hf O O Hf O Hf O O Hf O Hf O O O O O Hf Hf O O Hf O O O O Hf O O Hf O O O O O O O Hf Hf O O O O Hf O Hf O Hf Hf O O Hf Hf Hf O O Hf O O Hf O Hf O O O O Hf O Hf O O O O O In In In O Sr O Sr Sr O In O O Sr O O O O", "tags": "011100011011011010010101011011011011110001000101111110110001100010011101221111111222212112211211212112111122122121222221122211212222211122112121111111111111111111", "positions_angstrom": [[1.367, 3.552, 9.392], [9.715, 3.366, 12.083], [7.033, 4.62, 9.827], [4.021, 3.556, 11.882], [2.68, 0.043, 7.597], [1.785, 3.06, 7.896], [7.221, 2.867, 6.281], [6.339, 7.807, 12.033], [8.941, 8.942, 11.25], [1.906, 1.447, 7.829], [10.539, 8.124, 14.71], [4.73, 7.675, 12.29], [5.672, 4.278, 8.984], [1.076, 0.917, 16.573], [4.234, 6.142, 12.099], [3.459, 10.0, 8.943], [1.122, 3.432, 15.608], [0.466, 3.497, 6.971], [2.461, 7.602, 8.923], [1.451, 4.941, 15.208], [6.526, 1.433, 5.88], [9.77, 6.668, 14.455], [8.234, 2.994, 7.633], [8.009, 10.158, 10.73], [9.153, 5.465, 6.903], [5.046, 4.757, 12.258], [8.653, 2.54, 11.259], [6.089, 9.77, 7.114], [8.906, 1.015, 10.731], [7.275, 7.586, 13.356], [8.081, 5.749, 9.222], [10.533, 8.577, 11.116], [3.296, 0.974, 11.429], [5.876, 3.805, 6.494], [4.06, 8.435, 13.537], [0.464, 7.088, 11.291], [6.41, 4.927, 11.368], [3.693, 2.087, 12.549], [10.291, 7.312, 8.216], [7.688, 7.738, 7.691], [4.943, 3.433, 7.805], [1.959, 9.836, 14.573], [8.811, 6.591, 8.024], [9.366, 3.856, 6.751], [3.839, 0.305, 6.449], [3.885, 8.485, 11.092], [5.399, 0.698, 6.846], [5.095, 1.504, 13.228], [7.962, 3.351, 10.072], [5.442, 4.529, 13.836], [8.851, 6.12, 15.661], [8.309, 10.295, 14.866], [4.46, 4.613, 15.204], [5.242, 8.067, 8.904], [6.819, 10.436, 11.83], [1.387, 5.957, 16.443], [3.756, 8.474, 9.475], [8.5, 3.417, 5.361], [6.584, 8.789, 8.281], [2.632, 2.052, 13.765], [7.16, 0.835, 14.342], [1.533, 9.385, 7.301], [3.312, 3.668, 7.594], [7.314, 9.8, 9.33], [7.372, 2.413, 12.342], [0.505, 9.265, 9.693], [5.182, 1.82, 8.036], [0.47, 9.532, 14.054], [4.566, 3.107, 15.796], [6.58, 1.129, 12.853], [1.046, 8.33, 8.479], [0.73, 9.459, 12.399], [8.23, 9.688, 22.441], [4.732, 0.624, 23.968], [6.262, 6.931, 14.403], [1.203, 0.215, 18.523], [9.982, 9.377, 18.378], [4.736, 5.42, 18.542], [8.206, 9.386, 20.285], [4.682, 9.422, 20.24], [9.964, 2.772, 19.87], [9.977, 5.556, 22.159], [1.225, 4.437, 22.445], [2.98, 0.3, 22.156], [2.978, 5.548, 22.15], [0.415, 5.533, 14.053], [9.98, 0.306, 22.148], [6.521, 4.097, 18.332], [1.278, 5.516, 18.521], [6.479, 7.024, 23.541], [1.227, 0.622, 23.969], [1.279, 6.898, 20.02], [4.673, 0.199, 18.521], [1.225, 3.064, 23.919], [9.97, 4.008, 18.185], [8.178, 1.602, 20.1], [4.724, 3.066, 23.923], [8.26, 5.411, 18.691], [2.977, 3.022, 21.963], [6.571, 6.588, 18.297], [6.466, 2.761, 19.844], [8.226, 5.876, 23.975], [3.008, 1.451, 18.246], [1.173, 4.176, 20.235], [1.278, 9.418, 20.262], [4.704, 0.473, 16.389], [9.978, 8.279, 21.962], [6.478, 8.277, 21.958], [6.46, 7.979, 19.884], [9.979, 7.026, 23.547], [4.728, 5.875, 23.964], [4.75, 6.863, 20.041], [9.98, 3.03, 21.961], [8.283, 4.149, 20.306], [2.979, 7.021, 23.538], [2.978, 8.274, 21.954], [9.98, 1.772, 23.543], [6.48, 0.305, 22.151], [6.479, 1.77, 23.546], [2.973, 2.821, 19.806], [4.747, 1.634, 20.0], [8.23, 0.623, 23.969], [1.228, 9.688, 22.44], [2.979, 1.771, 23.547], [10.006, 7.994, 19.852], [4.734, 4.16, 20.256], [8.228, 8.318, 23.914], [2.996, 8.076, 19.812], [4.728, 8.316, 23.912], [8.23, 3.064, 23.916], [4.728, 4.433, 22.444], [6.479, 5.552, 22.153], [8.229, 4.44, 22.446], [4.778, 5.669, 16.373], [6.521, 1.368, 18.203], [8.219, 6.862, 20.146], [1.231, 8.316, 23.913], [4.73, 9.687, 22.44], [2.978, 4.199, 18.334], [8.213, 0.092, 18.632], [1.231, 5.875, 23.97], [1.197, 1.645, 19.975], [6.474, 3.026, 21.966], [9.927, 6.557, 18.367], [2.979, 5.006, 14.591], [2.894, 9.92, 12.661], [2.895, 1.589, 15.803], [6.318, 1.903, 16.178], [8.153, 2.85, 15.777], [8.041, 4.337, 13.871], [9.793, 10.629, 14.317], [7.192, 7.821, 16.396], [3.112, 7.806, 15.966], [6.441, 9.303, 18.332], [10.046, 2.456, 16.507], [8.688, 6.737, 13.147], [7.855, 8.936, 14.142], [1.096, 4.764, 11.28], [3.057, 6.728, 18.248], [2.946, 9.397, 18.18], [9.81, 1.38, 18.301], [8.163, 10.272, 16.445]]}, "run_times": ["melt and quench of 2 cells with the learned potential PET-MAD, 64 runs (162 atoms): 3,182 to 5,678 s each on 4 vCPUs (AMD EPYC, Intel Xeon).", "r²SCAN relaxation, 128 runs (162 atoms): 132 to 921 s each on 16 vCPUs (AMD EPYC, Intel Xeon).", "HSE06 single point, 4 runs (162 atoms): 503 to 770 s each on 16 vCPUs (AMD EPYC)."]}